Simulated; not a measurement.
{"formula": "CsAlSiO4", "space_group": "Pna2_1", "property": "Pockels effect", "method": {"name": "r²SCAN perturbation theory for χ⁽²⁾, the Raman tensors, the Born charges and the vibrations at Γ, in a clamped cell at 0 K and at low optical frequency", "program": "The DFT code, with our own scripts for combining those by Veithen, Gonze and Ghosez's formula", "known_error": "In our tests on ten bulk crystals with gaps over 1.5 eV in r²SCAN, a main entry was typically 16% from the measured one and 0.6 to 1.3 times it, but three or four times off against films of AlN and GaN, and other entries were rougher."}, "notes": ["r is in Voigt's notation, with x, y and z along a, b and c. Symmetry gives the entries that aren't listed, and all change sign in the inverted crystal.", "Each largest value is over all polarisations of the light and directions of the field. The field's sense, which isn't given, is the one that makes r positive, and its parts' signs follow that.", "A field E changes the refractive index n by −n³rE/2.", "The remaining notes are on the crystal's structure and ground state.", "The gap in r²SCAN is typically 20 to 30% too narrow, by our tests."], "values": {"largest_r_pm_per_V": 0.49, "largest_n3r_pm_per_V": 1.94, "largest_n3r_over_the_permittivity_along_the_field_pm_per_V": 0.28, "of_the_largest_r": {"light_polarised": "at θ = 40° from z and φ = 0° from x", "field": "at θ = 52° from z and φ = 0° from x", "electrons_part_pm_per_V": 0.05, "ions_part_pm_per_V": 0.44, "clamped_permittivity_along_the_field": 6.85, "vibrations_that_give_most": [{"frequency_cm-1": 72, "part_pm_per_V": 0.52, "kinetic_energy": "41% on O, 37% on Cs, 11% on Si and 11% on Al"}, {"frequency_cm-1": 75, "part_pm_per_V": 0.28, "kinetic_energy": "42% on Cs and 40% on O"}, {"frequency_cm-1": 106, "part_pm_per_V": -0.22, "kinetic_energy": "68% on O, 12% on Al and 11% on Si"}]}, "r_pm_per_V": {"r42": 0.4, "r23": 0.39, "r51": -0.39, "r33": -0.37, "r13": -0.21}, "electrons_parts_pm_per_V": {"r42": 0.18, "r23": 0.18, "r51": 0.01, "r33": -0.15, "r13": 0.01}, "ions_parts_pm_per_V": {"r42": 0.22, "r23": 0.2, "r51": -0.39, "r33": -0.22, "r13": -0.22}, "refractive_indices_for_light_polarised": {"along a": 1.585, "along b": 1.585, "along c": 1.585}}, "measured": ["Measured on CsAlSiO4 (phase not stated): refractive index 1.574 (at 589 nm).", "Measured on CsAlSiO4 (phase not stated): refractive index 1.574 (at 589 nm, optically isotropic)."], "structure": {"cell": {"a": 8.938, "b": 9.445, "c": 5.435}, "sites": [["Cs", "4a", 0.0007, 0.2017, 0], ["Al", "4a", 0.1833, 0.5842, -0.0087], ["Si", "4a", 0.19, 0.4154, 0.491], ["O", "4a", 0.0099, 0.4116, 0.4908], ["O", "4a", 0.2483, 1.0132, 0.7661], ["O", "4a", 0.2474, 0.7563, 0.9552], ["O", "4a", 0.2481, 0.9808, 0.2486]], "relaxed_in": "r²SCAN", "starting_structure": "a measured one from the Crystallography Open Database"}, "ground_state": {"method": "r²SCAN", "program": "dft", "energy_above_hull_meV_per_atom": 0, "magnetic_order": "none"}, "notes_on_the_results": {"notes": ["The electrons' response keeps r²SCAN's own gap, which is about 5.4 eV on its k-mesh, though a mesh can miss the band edges. The cell is clamped, as above its acoustic resonances, so the part that a piezoelectric strain adds is left out.", "An assumed error of 0.06 eV/Å² in the force constants could change the largest r by about 0.12 pm/V.", "The product n³r is largest for about the same light and field as r.", "The ratio of n³r to the clamped permittivity along the field is largest for about the same light and field as r."]}, "run_times": {"this_property": ["r²SCAN DFPT Raman tensors and χ⁽²⁾ with their ground state (28 atoms, 12 k-points, 36-point k-mesh for the density and further k-points of its own for the field's response): 53 s on 16 vCPUs (AMD EPYC).", "r²SCAN DFPT Γ-point phonons, permittivity and Born charges with their ground state (28 atoms, 24 k-points, further k-points of its own for the field's response): 72 s on 16 vCPUs (AMD EPYC).", "Together these used 33 vCPU-minutes."]}}